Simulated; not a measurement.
{"formula": "BaCuAl2", "space_group": "R3m", "property": "electric field gradients and quadrupole couplings", "method": {"name": "r²SCAN", "program": "dft", "known_error": "In our tests on 74 crystals, none a known magnet or with a U, 83 quadrupole couplings lay typically 10% from the measured ones, but small ones can be far off, and in four salts with nearly degenerate d orbitals Fe's Mössbauer splittings were mostly 1.6 to 3 times too large."}, "notes": ["The gradients are for atoms at rest. Vzz is the tensor's principal value of largest size. A coupling is the size of eQVzz/h, for the isotope's tabulated quadrupole moment Q (Stone, IAEA, INDC(NDS)-0833, 2021). A site's number counts its element's sites in the structure's order.", "The gradients are those of the magnetic state, whose order, uneven filling of the orbitals or slight distortion can give a site a gradient or an asymmetry that the structure's symmetry forbids. Where it makes a site's atoms differ, the largest is given. An NQR line leaves out the hyperfine field of that order, which would split it."], "caution": "Some of these results are doubtful; see the notes after them.", "values": {"sites": {"Ba": {"Vzz_1e21_V_per_m2": -11.6, "asymmetry": 0.0, "isotope": "137Ba", "quadrupole_coupling_size_MHz": 66.2, "highest_NQR_line_MHz": 33.1}, "Cu": {"Vzz_1e21_V_per_m2": 2.93, "asymmetry": 0.0, "Vzz_axis": "along c", "isotope": "63Cu", "quadrupole_coupling_size_MHz": 15.6, "highest_NQR_line_MHz": 7.79}, "Al1": {"Vzz_1e21_V_per_m2": 2.33, "asymmetry": 0.0, "isotope": "27Al", "quadrupole_coupling_size_MHz": 8.27, "highest_NQR_line_MHz": 2.48}, "Al2": {"Vzz_1e21_V_per_m2": 1.21, "asymmetry": 0.0, "isotope": "27Al", "quadrupole_coupling_size_MHz": 4.29, "highest_NQR_line_MHz": 1.29}}}, "structure": {"cell": {"a": 4.32, "c": 18.508}, "sites": [["Ba", "3a", 0, 0, 0], ["Cu", "3a", 0, 0, 0.18], ["Al", "3a", 0, 0, 0.5233], ["Al", "3a", 0, 0, 0.804]], "relaxed_in": "r²SCAN", "starting_structure": "a calculated one from the Alexandria database"}, "ground_state": {"method": "r²SCAN", "program": "dft", "energy_above_hull_meV_per_atom": 69, "magnetic_order": "ferromagnetic", "kind_of_order_is_decided_in_this_method": false}, "notes_on_the_results": {"notes": ["By Löwdin's projections, Cu's d orbitals hold 9.72 electrons, and dxy + dx²−y² − (dxz + dyz)/2 − dz² is −0.09, with z along the axis of Vzz. These counts move charge from anions to cations, so they compare only between sites with like neighbours, and to about 0.03 electron. A positive imbalance makes Vzz more positive, but uneven p orbitals, which aren't counted, often outweigh it.", "At Ba, Al1 and Al2, a coarser mesh of k-points may change the gradient by up to a quarter, or by 0.04 × 10²¹ V/m² where it is small.", "The remaining notes are on the crystal's structure and ground state.", "The crystal lies 69 meV per atom above another structure of this formula, one built by analogy with a form of MgCuAl₂, in space group Cmcm.", "The magnetic order is undecided, since no order with opposed spins was tried. DFT often gives a metal weak moments that the real one lacks, so this one's may not be real."]}, "run_times": {"this_property": ["r²SCAN single point with electric field gradients, 2 runs (4 atoms, spin-polarised): 39 s (5,324 k-points) and 61 s (10,584 k-points) on 16 vCPUs (AMD EPYC).", "r²SCAN single point (4 atoms, 2,560 k-points, spin-polarised): 24 s on 16 vCPUs (AMD EPYC).", "Together these used 33 vCPU-minutes."]}}